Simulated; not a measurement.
{"property": "hyperfine couplings of a paramagnetic defect, as ESR and ENDOR would see them", "host": "hexagonal La₂O₃", "formula": "La2O3", "defect": "Cr on a site of La", "symbol": "Cr_La", "charge": 1, "spin_S": "1", "method": "Every coupling is calculated by DFT, and not measured, in the plane-wave PAW program VASP 6.6.1 (a patched build), with the tensors as in Szász, Hornos, Marsman and Gali (Phys. Rev. B 88, 075202). Each is under its method's name: the screened hybrid HSE06; DD-PBE0, an unscreened hybrid with a share of 1/ε∞ = 0.225 of exact exchange (with ε∞ from r²SCAN in our DFT code); the meta-GGA r²SCAN; or the GGA PBEsol. With less exact exchange a trapped carrier tends to spread further. The cell has 120 sites, on r²SCAN's lattice from our DFT code, with the Γ point alone, a cutoff of 400 eV and the PAW files Cr_pv, La_GW and O. The starting structure and the spin came from an earlier search over sites, shapes and spins, in r²SCAN and HSE06 in our DFT code. HSE06 relaxed it at that spin, aiming at forces under 0.05 eV/Å. Each method was then made self-consistent at that one structure and spin, from HSE06's orbitals. The contact term includes VASP's perturbative term for the core's polarisation at Cr and O, which VASP finds with a GGA's potential in every method. It leaves out the frozen core's polarisation at La. No quadrupole coupling is given for La, as the field gradient there depends too much on the PAW file or on spin–orbit coupling. No zero-field splitting is given, since this method can't give one for spins on heavier atoms or on separate anions. The calculation is scalar-relativistic, with no spin–orbit coupling, and so has no g shift and no orbital term. It has no vibrations either. Nuclear spins, moments and abundances are from EasySpin's table, after Stone (IAEA INDC(NDS)-0658 and 0650).", "lab_check": "For transition-metal guests' own nuclei, the method missed its check against 28 measured couplings: HSE06's median error in a coupling's size was 39%, with 8 within 30%. DD-PBE0's was 39%, r²SCAN's 51% and PBEsol's 48%. Even the 16 d³ and d⁵ ions of V to Fe, which have little orbital moment, were all too small in size in HSE06, by 30 to 57%. The 5 d⁷ and d⁸ ions of Co, Ni and Cu, whose orbital term is left out, were all too large, by 15 to 216%. For nuclei other than transition-metal guests' own, the method passed its check against 73 measured couplings of 45 centres: HSE06's median error in a coupling's size was 7%, with 65 within 30%. DD-PBE0's was 7%, r²SCAN's 10% and PBEsol's 19%. HSE06's median error in 16 measured quadrupole couplings' sizes was 8%, and 58 of 71 centres had the point group of their source's model. Signs weren't checked, and many of the measured values were read from abstracts or from others' tables. Another 8 measured centres have no finished calculation.", "known_error": "In tests in HSE06 on a few centres, the largest coupling of the atom with the most spin changed by up to 7% in a cell twice as large (5 centres, in SiC, AlN, Si₃N₄ and HfO₂), by up to 3% with a higher cutoff and finer grids (9 centres), and by under 1% when relaxed further (10). In the first two of those tests, weaker couplings changed by up to 11% and 6%. All of those were at the Γ point. For five more centres in smaller cells of InGaZnO₄, In₂O₃ and ZnO, three of them at a mean-value point, the higher cutoff and finer grids changed none by over 4%. In narrower gaps the spin reaches further, and the errors are larger: for Se⁺ in Si, in PBEsol, 512 sites on a mesh changed the nearest Si's coupling by about 20%, and a weaker one by over a factor of two. Each PAW file was tested on a few small radicals or free ions, against all-electron X2C in PySCF in the same functional, with the coupling's operator by our own code. Each isotope below has VASP's error in a for the worst test with s-like spin, and for the worst with pure p or d spin, whose a comes from polarisation alone, where there was such a test. Those errors are percentages of the all-electron HSE06 value, and a positive one lies on the side away from zero. With p or d spin, much of r²SCAN's and PBEsol's difference from HSE06 in a is this error in the core's treatment, so b and the atoms' spins compare the functionals more fairly. The field gradients weren't tested in that way. Quadrupole couplings of B, Zn, Ga, Ge and In may be somewhat off. Searching 47 defects again, with three times the random moves, found a state that was over 0.1 eV lower at 5 of their 154 stable charges (3%), all in oxides.", "definitions": "Couplings are for H = S·A·I, with the state's whole spin S, and include the sign of the isotope's magnetic moment. The isotropic part a is the contact term. The axial part b is half of the dipolar principal value of largest size, so an axial tensor has a + 2b along its axis and a − b across it. At g = 2, 28.0 MHz splits a line by 1 mT. Vzz is the electric field gradient's principal value of largest size, and η is |Vxx − Vyy|/|Vzz|. In the methods other than HSE06, b and Vzz are from the principal values whose axes lie nearest to HSE06's. An atom's spin is the net spin, in electrons, of all the space that is nearer to it than to any other atom, so a vacancy's is shared among its neighbours. The parts by angular momentum are those within its PAW sphere, which misses much of a diffuse orbital and can take in some of a neighbour's. Places are in Å from the defect's middle. They and the axes are in the Cartesian frame of the primitive cell below. A small v is a vacancy.", "notes": ["For Cr in r²SCAN we replaced the core term by that atom's d spin times the ratio of the two in the other methods. ", "Spin lies in the d shell of Cr. Except in high-spin d⁵ and octahedral d³, the missing orbital term can change its couplings by up to a factor of three, or even their sign."], "structure_in_HSE06": {"in_words": "One Cr lies 0.79 Å from a 7-fold site of La, with 4 O at 1.77 to 1.82 Å.", "atoms_as_element_x_y_z_spin": ["Cr 0.00 0.00 0.00 1.90", "O 0.00 -1.76 0.17 0.01", "O -1.53 0.88 0.16 0.01", "O 1.53 0.89 0.16 0.01", "O 0.00 0.00 -1.82 0.05", "La -2.01 1.15 -2.45 0.00", "La 2.01 1.15 -2.45 0.00", "La 0.00 -2.32 -2.47 0.00", "O 0.00 2.63 2.36 0.00", "O 2.28 -1.30 2.38 0.00", "O -2.28 -1.31 2.38 0.00"]}, "spin_on_all_atoms_by_element": {"HSE06": {"Cr": 1.9, "La": 0.01, "O": 0.09}, "DD-PBE0": {"Cr": 1.88, "La": 0.01, "O": 0.1}, "r²SCAN": {"Cr": 1.84, "La": 0.02, "O": 0.14}, "PBEsol": {"Cr": 1.77, "La": 0.04, "O": 0.19}}, "isotopes": {"⁵³Cr": {"I": "3/2", "γ/2π_MHz/T": -2.411, "Q_barn": -0.15, "natural_abundance_percent": 9.501, "tests_on_radicals": {"with pure d spin": {"all_electron_a_in_HSE06_MHz": 62.9, "VASP's_error_percent": {"HSE06": 1, "r²SCAN": 27, "PBEsol": 7}}}}, "¹³⁹La": {"I": "7/2", "γ/2π_MHz/T": 6.061, "Q_barn": 0.2, "natural_abundance_percent": 99.91, "tests_on_radicals": {"with pure d spin": "none", "with s-like spin": {"all_electron_a_in_HSE06_MHz": 2920, "VASP's_error_percent": {"HSE06": -8, "r²SCAN": -11, "PBEsol": -17}}, "VASP's_error_in_b_in_HSE06_percent": -2}}, "¹⁷O": {"I": "5/2", "γ/2π_MHz/T": -5.774, "Q_barn": -0.0256, "natural_abundance_percent": 0.038, "tests_on_radicals": {"with s-like spin": {"all_electron_a_in_HSE06_MHz": -275, "VASP's_error_percent": {"HSE06": 3, "r²SCAN": 15, "PBEsol": 6}}, "with pure p spin": {"all_electron_a_in_HSE06_MHz": -58.8, "VASP's_error_percent": {"HSE06": 5, "r²SCAN": 69, "PBEsol": 19}}, "VASP's_error_in_b_in_HSE06_percent": 2}}}, "about_the_shells": "No symmetry was imposed on the runs. The approximate point group has those of the crystal's operations that keep the nearby atoms within 0.07 Å (0.2 Å in a flexible network, if its bonds match), and the main spins and their couplings within 15%, in HSE06 or on a mesh if one was run. Spins and tensors are averaged over it, since the supercell and its k-point often have less symmetry than the defect. Where they split like nuclei by more than that, the group found is too low. A shell is the nuclei of one element that lie about as far from the defect's middle and whose principal values match within about 5% of the largest, by symmetry or by chance. Its values are their mean, and its place, neighbours and axis are those of one of them. Only the defect's own atoms, those with the most spin and the most strongly coupled are given, and none that lies nearly as close to the defect's image in the next cell. The values are for one frozen structure, whose spin can be gathered on fewer atoms than ESR finds. A real centre that hops or tunnels between like distortions shows their average, and one on another of the host's sites may differ.", "approximate_point_group": "C3v", "shells": [{"nucleus": "⁵³Cr", "count": 1, "role": "the defect's own and the one with the most spin in HSE06", "place_Å": "0.00 0.00 0.00", "neighbours": "4 O at 1.77 to 1.82 Å", "spin_on_each_atom": {"HSE06": 1.895, "DD-PBE0": 1.882, "r²SCAN": 1.842, "PBEsol": 1.766}, "spin_in_its_sphere_in_HSE06": {"s": 0.018, "p": 0.007, "d": 1.875}, "isotropic_a_MHz": {"HSE06": 24.7, "DD-PBE0": 24.8, "r²SCAN": 21.2, "PBEsol": 23.4}, "core's_part_of_a_in_HSE06_MHz": 52.1, "axial_b_MHz": {"HSE06": -11.5, "DD-PBE0": -11.5, "r²SCAN": -10.8, "PBEsol": -10.8}, "principal_values_in_HSE06_MHz": [36.2, 36.2, 1.73], "axis_of_b_in_HSE06": "0.00 0.00 1.00", "quadrupole_coupling_eQVzz/h_MHz": {"HSE06": -0.05, "DD-PBE0": -0.34, "r²SCAN": -2.11, "PBEsol": -2.5}}, {"nucleus": "¹³⁹La", "count": 3, "place_Å": "0.00 -2.32 -2.47", "from_the_nearest_atom_with_the_most_spin_Å": 3.38, "neighbours": "7 O at 2.33 to 2.69 Å", "spin_on_each_atom": {"HSE06": 0.003, "DD-PBE0": 0.003, "r²SCAN": 0.004, "PBEsol": 0.007}, "spin_in_its_sphere_in_HSE06": {"s": 0.001, "p": 0.001, "d": 0.001}, "isotropic_a_MHz": {"HSE06": 19.3, "DD-PBE0": 19.8, "r²SCAN": 20.8, "PBEsol": 25.1}, "axial_b_MHz": {"HSE06": 1.34, "DD-PBE0": 1.37, "r²SCAN": 1.29, "PBEsol": 1.66}, "principal_values_in_HSE06_MHz": [22.0, 18.4, 17.5], "axis_of_b_in_HSE06": "0.00 0.71 0.70"}, {"nucleus": "¹⁷O", "count": 3, "place_Å": "0.00 -1.76 0.17", "from_the_nearest_atom_with_the_most_spin_Å": 1.77, "neighbours": "1 Cr at 1.77 Å and 3 La at 2.62 to 2.69 Å", "spin_on_each_atom": {"HSE06": 0.013, "DD-PBE0": 0.016, "r²SCAN": 0.021, "PBEsol": 0.035}, "spin_in_its_sphere_in_HSE06": {"s": -0.001, "p": -0.003}, "isotropic_a_MHz": {"HSE06": 1.33, "DD-PBE0": 1.28, "r²SCAN": -0.62, "PBEsol": 1.76}, "core's_part_of_a_in_HSE06_MHz": 0.12, "axial_b_MHz": {"HSE06": -6.28, "DD-PBE0": -6.23, "r²SCAN": -6.15, "PBEsol": -5.77}, "principal_values_in_HSE06_MHz": [-11.2, 9.54, 5.69], "axis_of_b_in_HSE06": "0.00 0.09 1.00", "quadrupole_coupling_eQVzz/h_MHz": {"HSE06": -2.51, "DD-PBE0": -2.47, "r²SCAN": -2.34, "PBEsol": -2.08}, "η_in_HSE06": 0.76}, {"nucleus": "¹⁷O", "count": 1, "place_Å": "0.00 0.00 -1.82", "from_the_nearest_atom_with_the_most_spin_Å": 1.82, "neighbours": "1 Cr at 1.82 Å and 3 La at 2.40 to 2.41 Å", "spin_on_each_atom": {"HSE06": 0.048, "DD-PBE0": 0.05, "r²SCAN": 0.066, "PBEsol": 0.07}, "spin_in_its_sphere_in_HSE06": {"p": 0.03}, "isotropic_a_MHz": {"HSE06": -0.24, "DD-PBE0": -0.18, "r²SCAN": -3.31, "PBEsol": 0.81}, "core's_part_of_a_in_HSE06_MHz": 3.0, "axial_b_MHz": {"HSE06": 4.82, "DD-PBE0": 4.76, "r²SCAN": 3.88, "PBEsol": 4.88}, "principal_values_in_HSE06_MHz": [9.4, -5.05, -5.05], "axis_of_b_in_HSE06": "0.00 0.00 1.00", "quadrupole_coupling_eQVzz/h_MHz": {"HSE06": -4.08, "DD-PBE0": -4.07, "r²SCAN": -3.95, "PBEsol": -3.83}, "η_in_HSE06": 0.0}, {"nucleus": "¹³⁹La", "count": 6, "place_Å": "1.99 -3.34 0.81", "from_the_nearest_atom_with_the_most_spin_Å": 3.98, "neighbours": "7 O at 2.36 to 2.67 Å", "spin_on_each_atom": {"HSE06": 0.0, "DD-PBE0": 0.001, "r²SCAN": 0.001, "PBEsol": 0.002}, "isotropic_a_MHz": {"HSE06": -0.87, "DD-PBE0": -0.87, "r²SCAN": -1.33, "PBEsol": -0.74}, "axial_b_MHz": {"HSE06": -0.33, "DD-PBE0": -0.33, "r²SCAN": -0.35, "PBEsol": -0.32}, "principal_values_in_HSE06_MHz": [-1.53, -0.61, -0.46], "axis_of_b_in_HSE06": "0.88 -0.27 0.40"}], "agreement_between_methods": {"about": "Each is against HSE06. The overlap is 1 − Σ|s − s′|/Σ(|s| + |s′|) over all atoms, and is 1 where their spins are the same. The counts and the mean are over the shells above that have a principal value of 5 MHz or more in HSE06, and the mean is of the changes' sizes, in the principal value whose axis lies nearest to that of HSE06's largest. DD-PBE0 has nearly HSE06's share of exact exchange in this host, so their agreement is little test.", "DD-PBE0": {"overlap_of_the_atoms'_spins": 0.99, "shells_with_the_same_sign_of_a": "4 of 4", "same_strongest_shell": true, "mean_change_in_the_largest_principal_value_percent": 1}, "r²SCAN": {"overlap_of_the_atoms'_spins": 0.97, "shells_with_the_same_sign_of_a": "3 of 4", "same_strongest_shell": true, "mean_change_in_the_largest_principal_value_percent": 21}, "PBEsol": {"overlap_of_the_atoms'_spins": 0.94, "shells_with_the_same_sign_of_a": "3 of 4", "same_strongest_shell": true, "mean_change_in_the_largest_principal_value_percent": 15}}, "host_crystal": {"space_group": "P-3m1", "primitive_cell_Å": ["3.9352 0.0000 0.0000", "-1.9676 3.4080 0.0000", "0.0000 0.0000 6.1270"], "supercell_matrix": [[2, 4, 0], [2, -2, 0], [-1, -2, -2]], "nearest_image_Å": 13.6}, "run_times": ["a rough start in PBEsol or PBEsol+U, an HSE06 relaxation, and the couplings in HSE06 and then in the three other methods, in VASP (120 atoms): 6,967 s on 16 vCPUs (Intel Xeon)."]}